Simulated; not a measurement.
{"formula": "C15H15Br2NO4", "space_group": "P-1", "property": "orbital make-up of the electronic states", "method": {"name": "r²SCAN+rVV10, with Löwdin's projections of the states", "program": "our DFT code", "known_error": "In our tests on 61 crystals, our DFT code and VASP agreed within 0.05 eV on a centre and 1 point on a share nine times in ten, but another choice of orbitals often changes a share by 10 to 60% of itself, and typically moves a centre by 0.1 eV, or by 0.3 for an early metal's d and 0.7 for a metal's p."}, "notes": ["Our DFT code projects the states on free atoms' orbitals, made orthogonal by Löwdin's method, and our own script averages over energy, so counts and shares are approximate.", "A shell's centre is the mean energy of the middle 80% of its filled states, over all its element's atoms, and its marks are the means around their 10% and 90% points. Its count includes its share of the bonds, so a formally empty shell has one too.", "Energies are from the valence-band top, and states are counted down to −12 eV. A shell may have gaps between its marks, so its centre is a mean and needn't be a level. Weight in a distant band can pull a mark far out, and the centre too.", "The shares of the highest filled and the lowest empty state are means over any states that are degenerate with them. Those within 0.3 eV can differ, since a flatter band nearby can outweigh that state.", "The rest of the states lies in shells that aren't named, such as most elements' outer s, or in no orbital, as between the atoms.", "These states are calculated without spin–orbit coupling, which would split Br 4p.", "The remaining notes are on the crystal's structure and ground state.", "In a crystal of molecules, the gap in r²SCAN+rVV10 was typically 35 to 45% narrower than by G₀W₀ in our tests."], "caution": "Some of these results are doubtful; see the notes after them.", "structure": {"cell": {"a": 6.872, "b": 10.629, "c": 11.43, "alpha": 99.59, "beta": 94.57, "gamma": 104.61}, "sites": [["C", "2i", 0.0646, 0.2941, 0.2395], ["C", "2i", 0.0753, 0.7682, 0.9716], ["C", "2i", 0.0927, 0.1701, -0.0081], ["C", "2i", 0.1194, 0.6834, 0.0592], ["C", "2i", 0.1405, 0.5348, 0.3229], ["C", "2i", 0.2057, 0.4046, 0.45], ["C", "2i", 0.217, 0.6173, 0.4305], ["C", "2i", 0.2196, 0.9496, 0.3868], ["C", "2i", 0.2254, 0.3, 0.5038], ["C", "2i", 0.2469, 0.7601, 0.4593], ["C", "2i", 0.2679, 0.868, 0.9553], ["C", "2i", 0.2599, 0.5367, 0.5132], ["C", "2i", 0.3008, 0.3302, 0.6245], ["C", "2i", 0.3371, 0.5654, 0.6337], ["C", "2i", 0.3558, 0.4612, 0.6882], ["H", "2i", -0.0192, 0.6089, 0.0662], ["H", "2i", 0.0417, 0.1054, 0.9043], ["H", "2i", 0.0901, 0.5567, 0.239], ["H", "2i", 0.1318, 0.1119, 0.0553], ["H", "2i", 0.1452, 0.9802, 0.4631], ["H", "2i", 0.152, 0.9715, 0.306], ["H", "2i", 0.1762, 0.7457, 0.1473], ["H", "2i", 0.1832, 0.1995, 0.4542], ["H", "2i", 0.2273, 0.2469, -0.0164], ["H", "2i", 0.2391, 0.9273, 0.8902], ["H", "2i", 0.2332, 0.6337, 0.0307], ["H", "2i", 0.3309, 0.934, 1.0411], ["H", "2i", 0.3802, 0.8167, 0.9265], ["H", "2i", 0.3813, 0.9996, 0.405], ["H", "2i", 0.3809, 0.6665, 0.6829], ["O", "2i", 0.0022, 0.6694, 0.8578], ["O", "2i", 0.0713, 0.185, 0.253], ["O", "2i", 0.1873, 0.8082, 0.3653], ["O", "2i", 0.3164, 0.8279, 0.5575], ["N", "2i", 0.1328, 0.4059, 0.3326], ["Br", "2i", 0.3263, 0.1878, 0.6984], ["Br", "2i", 0.4629, 0.5039, 0.8524]], "relaxed_in": "r²SCAN+rVV10", "starting_structure": "a measured one from the Crystallography Open Database"}, "values": {"filled_shells": {"C 2p": {"electrons_per_atom": 2.7, "centre_eV": -5.07, "lower_mark_eV": -9.0, "upper_mark_eV": -1.6}, "H 1s": {"electrons_per_atom": 0.7, "centre_eV": -5.04, "lower_mark_eV": -9.0, "upper_mark_eV": -3.0}, "O 2p": {"electrons_per_atom": 4.4, "centre_eV": -4.03, "lower_mark_eV": -8.0, "upper_mark_eV": -1.3}, "N 2p": {"electrons_per_atom": 3.2, "centre_eV": -6.26, "lower_mark_eV": -11.2, "upper_mark_eV": -1.3}, "Br 4p": {"electrons_per_atom": 5.0, "centre_eV": -2.55, "lower_mark_eV": -5.7, "upper_mark_eV": -1.0}}, "shares_within_0.3_eV_of_the_valence_band_top_percent": {"C 2p": 72, "Br 4p": 17, "O 2p": 5, "N 2p": 5, "the rest": 1}, "shares_within_0.3_eV_of_the_conduction_band_bottom_percent": {"C 2p": 77, "O 2p": 15, "N 2p": 3, "Br 4p": 1, "the rest": 4}, "shares_of_the_highest_filled_state_percent": {"C 2p": 80, "O 2p": 8, "Br 4p": 6, "N 2p": 4, "H 1s": 1, "the rest": 1}, "shares_of_the_lowest_empty_state_percent": {"C 2p": 74, "O 2p": 16, "N 2p": 3, "Br 4p": 1, "H 1s": 1, "the rest": 4}}, "ground_state": {"method": "r²SCAN+rVV10", "program": "our DFT code", "energy_above_hull_meV_per_atom": 241, "magnetic_order": "none"}, "notes_on_the_results": {"notes": ["What a shell has below the lowest energy that is counted, as in the 2s bands of N, O and F, is left out, so its count can be short. That limit may run through a band here, so the marks and centres of N 2p may depend on it."]}, "run_times": {"this_property": ["Our DFT code, r²SCAN+rVV10 single point with density of states (74 atoms, 36 k-points, 270-point k-mesh for the density of states): 5.2 min on 16 vCPUs (Intel Xeon)."]}}